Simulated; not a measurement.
{"formula": "Ba2LaSbO6", "space_group": "R-3", "property": "point defect", "of": {"defect": "Gd on La's site"}, "method": {"name": "HSE06 supercell at one k-point, with the atoms held where r²SCAN left them after a search in PBEsol, and corrected for its size, with the 4f electrons of Gd held in the core, as many as Gd³⁺ has", "program": "VASP 6.6.1, with our DFT code for the band gap and the permittivities, and pydefect 0.10.1 for the correction", "known_error": "This sort of defect wasn't checked systematically, but donors' levels deeper than 0.1 eV were 0.3 eV from measured ones on average, and anion vacancies' 0.5 eV; any level at which the 4f shell of Gd gains or loses an electron is missing, and so is any charge that needs one."}, "notes": ["Charges from +2 to −2 were calculated, in a supercell of 60 atoms whose images lie 10.5 Å apart. There, at one mean-value k-point, away from Γ, VASP relaxed 14 defect structures with PBEsol, and then, with r²SCAN, the best at each charge that the defect held. A relaxation stops, often at its first step in the second functional, once it is predicted to gain under 4 meV more in the first or 8 meV in the second, and that gain is counted. One that runs out of steps may have up to 50 meV left. The size correction (after Kumagai and Oba) uses a static permittivity of 20 to 27 by axis.", "An electron that might trap itself beside it wasn't sought. This Gd has no valence electron left to give once the defect's charge is 0, so at +2 the further holes are on the host's atoms. Only the nearest neighbours are listed, so longer bonds may be left out.", "The remaining notes are on the crystal's structure and ground state.", "The gap in r²SCAN is typically 20 to 30% too narrow, by our tests."], "caution": "Some of these results are doubtful; see the notes after them.", "structure": {"cell": {"a": 6.14, "c": 14.852}, "sites": [["Ba", "6c", 0, 0, 0.2517], ["La", "3a", 0, 0, 0], ["Sb", "3b", 0, 0, 0.5], ["O", "18f", 0.031, 0.4669, 0.2441]], "relaxed_in": "r²SCAN", "starting_structure": "a calculated one from the Materials Project"}, "values": {"host_band_gap_eV": 5.85, "stable_charges": null, "transition_levels": [{"charges": "+2/0", "above_valence_band_eV": null, "below_conduction_band_eV": null}, {"charges": "0/-2", "above_valence_band_eV": null, "below_conduction_band_eV": null}]}, "ground_state": {"method": "r²SCAN", "program": "our DFT code", "energy_above_hull_meV_per_atom": 0, "magnetic_order": "none"}, "notes_on_the_results": {"notes": ["VASP then ran HSE06 on five of the defect's structures and on the perfect cell, with the atoms held. Those are the states that were stable in r²SCAN or might become so, and the hybrid hasn't tested any other charge. The valence-band top is the perfect cell's highest level, moved by r²SCAN's step from its k-point to the true top, and the gap of 5.9 eV is HSE06's by our DFT code. These values leave out spin–orbit coupling, which hardly changes the ground state's gap.", "The study in r²SCAN has these doubts. At a charge of −2, but for the move of the conduction-band bottom to HSE06's, electrons are bound hardly more deeply than in the perfect crystal, if at all, and may lie on the host. So that charge isn't counted. A hole traps itself beside it by 0.65 eV, and in the perfect crystal by 0.60 eV, so the defect hardly binds it, and the energy and levels at a charge of +1 aren't counted. Whether a charge more positive than 0 is stable isn't known, since that turns on an energy that this method can't give. Whether a charge more negative than 0 is stable isn't known, since that turns on an energy that this method can't give. The hybrid ran only on its structures, so a level beside a charge of +1 and −2 isn't settled here either.", "As the Fermi level rises through the gap, the defect's charge seems to go from +2 to 0, then −2. (+2/0) isn't settled, and came out 0.50 eV above the valence-band top and 5.35 eV below the conduction-band bottom. It takes more than one electron at once (negative U), and there the charge +1 lies 0.13 eV higher. (0/−2) isn't settled, and came out 4.64 eV above the valence-band top and 1.22 eV below the conduction-band bottom. It takes more than one electron at once (negative U), and there the charge −1 lies 0.67 eV higher.", "Counting from the valence-band top, the study from r²SCAN's energies, in the same gap, has (+2/+1) unsettled at 0.18 eV; (+1/0) at 0.65 eV; (0/−2) at 4.71 eV. That study's energy at a charge of +1 isn't plain r²SCAN's, whose self-interaction tends to spread a carrier. The trapped hole's energy is taken from its orbital, as calculated in the same structure without that carrier. Not all of that study's levels are settled.", "At a charge of 0, it has 6 O at 2.29 Å, where La had 6 O at 2.37 Å. At a charge of −2, it has 6 O at 2.12 to 2.31 Å, where La had 6 O at 2.37 Å. At a charge of +2, it has 6 O at 2.20 to 2.53 Å, where La had 6 O at 2.37 Å, and 2 O atoms have moved 0.7 to 0.8 Å off their sites, and two O have formed a bond of 1.54 Å.", "With self-interaction taken out, the study in r²SCAN traps a hole 0.65 eV from the valence-band top, at a charge of +1. Methods can differ by half an eV or more on such a carrier, even on one structure.", "The 4f electrons of Gd are held in the core, so any band edge, level or trapping that they would bring is left out. Much of the conduction-band bottom lies on La, whose 4f levels r²SCAN misplaces, so the defect's levels are less sure than usual.", "HSE06 often makes so wide a gap too narrow, by a few tenths of an eV or, in the widest, by over 2 eV, so levels may lie further from one edge or both than is given, and one just inside the true gap may be missed."]}, "run_times": {"this_property": ["Our DFT code, r²SCAN single point (10 atoms, 4×4×4 k-mesh): 7 s on 4 vCPUs (AMD EPYC).", "Our DFT code, HSE06 single point with band energies (10 atoms, 3×3×3 k-mesh, bands at 1 k-point): 16 s on 16 vCPUs (AMD EPYC).", "Our DFT code, r²SCAN single point with band energies (10 atoms, 5×5×5 k-mesh, bands at 4 k-points): 10 s on 4 vCPUs (AMD EPYC).", "Our DFT code, r²SCAN DFPT Γ-point phonons, permittivity and Born charges with their ground state (10 atoms, 4×4×4 k-mesh, further k-points of its own for the field's response): 22 s on 16 vCPUs (AMD EPYC).", "pydefect, finite-size charge corrections, 21 runs: 2 to 3 s each on 4 vCPUs (AMD EPYC), summing to 47 s.", "Its runs, timed or not, include those on the perfect crystal, and the semilocal search for the defect's structures."]}}